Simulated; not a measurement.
{"formula": "CaMg30CoO32", "space_group": "P4/mmm", "property": "effective masses", "method": {"name": "r²SCAN+U without spin–orbit coupling or phonons, as the bare bands' conductivity masses, averaged over each edge's carriers at 300 K", "program": "The DFT code and BoltzTraP2 26.3.1"}, "notes": ["A carrier's mass is the harmonic mean over directions.", "The distance to the next band is the least at one k-point, among the states within 0.1 eV of the edge.", "A density-of-states mass is that of one band with both spins which would hold as many carriers.", "The moments are held in their order, which a real crystal may have lost at 300 K. Another order, even of nearly the same energy, can halve or double a heavy mass.", "Values are capped at 50 mₑ. A heavier mass is only rough, and the interpolation's noise can make it far too light.", "The calculated cell is nearly 32 copies of a smaller one. That folds the bands, so the next band can be the same one, brought from another wavevector.", "These masses can depend strongly on the U, and with the same U two codes differed by a quarter in one of our tests. Real carriers in such a crystal may hop as small polarons, which are left out.", "The remaining notes are on the crystal's structure and ground state.", "In our tests on oxides, the gap in r²SCAN with a U missed measured ones by 0.5 eV on average, and was about as often too wide as too narrow.", "r²SCAN+U can choose the wrong magnetic order, or give one to a crystal that really has none."], "caution": "Some of these results are doubtful; see the notes after them.", "structure": {"cell": {"a": 8.463, "c": 8.455}, "sites": [["Ca", "1a", 0, 0, 0], ["Mg", "1c", 0.5, 0.5, 0], ["Mg", "1d", 0.5, 0.5, 0.5], ["Mg", "2e", 0, 0.5, 0.5], ["Mg", "2f", 0, 0.5, 0], ["Mg", "4j", 0.253, 0.253, 0], ["Mg", "4k", 0.25, 0.25, 0.5], ["Mg", "8s", 0.2534, 0, 0.2532], ["Mg", "8t", 0.2503, 0.5, 0.2505], ["Co", "1b", 0, 0, 0.5], ["O", "2g", 0, 0, 0.261], ["O", "2h", 0.5, 0.5, 0.2504], ["O", "4i", 0, 0.5, 0.2518], ["O", "4l", 0.2625, 0, 0], ["O", "4m", 0.2558, 0, 0.5], ["O", "4n", 0.2522, 0.5, 0], ["O", "4o", 0.2509, 0.5, 0.5], ["O", "8r", 0.2497, 0.2497, 0.2501]], "relaxed_in": "r²SCAN+U (U = 2.3 eV on Co)", "starting_structure": "a calculated one from the Materials Project"}, "values": {"electron_mass_mₑ": "over 50", "electron_masses_by_direction_mₑ": {"in the ab plane": "over 50", "along c": 22}, "electron_density_of_states_mass_mₑ": 9.4, "effective_density_of_conduction_states_at_300_K_per_cm3": 7.3e+20, "distance_to_the_next_conduction_band_of_its_spin_eV": 1.0, "distance_to_the_conduction_bottom_of_the_other_spin_eV": 1.03, "hole_mass_mₑ": 2.1, "hole_masses_by_direction_mₑ": {"in the ab plane": 40, "along c": 0.73}, "hole_density_of_states_mass_mₑ": 3.5, "effective_density_of_valence_states_at_300_K_per_cm3": 1.6e+20, "distance_to_the_next_valence_band_of_its_spin_eV": 0.45, "distance_to_the_valence_top_of_the_other_spin_eV": 0.2}, "ground_state": {"method": "r²SCAN+U", "program": "dft", "energy_above_hull_meV_per_atom": 17, "magnetic_order": "ferromagnetic", "kind_of_order_is_decided_in_this_method": false}, "notes_on_the_results": {"notes": ["Electrons: 870 mₑ in the ab plane and 22.0 along c, with a harmonic mean of 63. Their density-of-states mass, that of one band with both spins which would hold as many carriers as all their valleys do, is 9.45 mₑ. At the edge's own wavevector, the next band of its spin lies 1.00 eV higher. Among the states within 0.1 eV of the edge, that vertical distance is no smaller. The other spin's edge lies about 1.03 eV higher.", "The remaining notes are on the crystal's structure and ground state.", "The magnetic order is undecided, since the lowest states are too close to rank with confidence. The spins lie 8.5 Å or more apart and hardly couple, so they would be paramagnetic at all but the lowest temperatures.", "The gap depends on the order: in r²SCAN+U and on the same k-points, another state, with opposed spins and no net moment, has a gap that is 0.19 eV wider."], "on_the_method": {"known_error": "We have no test on magnets or on bands as narrow as its electrons', whose masses depend strongly on the functional and the U, and whose real carriers often hop as small polarons."}}, "run_times": {"this_property": ["r²SCAN+U single point with band energies, 8 runs (64 atoms, 96 k-points, spin-polarised): from 56 s (bands at 32 k-points) to 6.7 min (bands at 128 k-points) on 16 vCPUs, summing to 36 min.", "BoltzTraP2, band interpolation and Boltzmann transport (64 atoms, 4 bands, 466 irreducible k-points): 3 s on 4 vCPUs (Intel Xeon).", "Together these used 9.6 vCPU-hours."]}}